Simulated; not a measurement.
{"formula": "ScNiCuGa", "space_group": "F-43m", "property": "plasma frequency and Fermi velocity", "method": {"name": "r²SCAN", "program": "The DFT code and BoltzTraP2 26.3.1", "known_error": "In our tests on 28 metals, its plasma frequencies missed the measured ones by 13% in the median and were mostly too high, most of all in the magnets Fe and FeSn, at 1.7 and 2.6 times the measured."}, "notes": ["BoltzTraP2 interpolated the bands from 120 irreducible k-points. The sums over the Fermi surface are at 300 K, without spin–orbit coupling. The plasma frequency is Drude's, unscreened. All electrons are taken to have one mean free path λ, which isn't calculated. Correlations that make electrons heavier are left out."], "structure": {"cell": {"a": 6.062}, "sites": [["Sc", "4a", 0, 0, 0], ["Ni", "4c", 0.25, 0.25, 0.25], ["Cu", "4d", 0.75, 0.75, 0.75], ["Ga", "4b", 0.5, 0.5, 0.5]], "relaxed_in": "r²SCAN", "starting_structure": "a calculated one from the Open Quantum Materials Database"}, "values": {"plasma_frequency_eV": 4.83, "rms_fermi_velocity_1e5_m_per_s": 4.79, "resistivity_times_mean_free_path_1e-16_ohm_m2": 10.6}, "ground_state": {"method": "r²SCAN", "program": "dft", "energy_above_hull_meV_per_atom": 50, "magnetic_order": "none"}, "notes_on_the_results": {"notes": ["On their own k-mesh, these sums have 0.54 states per eV and atom at the Fermi level."]}, "run_times": {"this_property": ["r²SCAN single point with band energies, 3 runs (4 atoms, 9×9×9 k-mesh): from 8 s (bands at 56 k-points) to 18 s (bands at 320 k-points) on 4 vCPUs (AMD EPYC), summing to 37 s.", "BoltzTraP2, band interpolation and Boltzmann transport, 2 runs (4 atoms, 4 bands): 5 s (120 irreducible k-points) and 8 s (56 irreducible k-points) on 4 vCPUs (AMD EPYC).", "Together these used 3.3 vCPU-minutes."]}}